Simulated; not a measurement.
{"formula": "NbPdCu2", "space_group": "Pmmn", "property": "Bader charges", "method": {"name": "r²SCAN, with Bader's analysis of the density", "program": "our DFT code", "known_error": "In our tests on over 100 crystals, our DFT code's and VASP's mean charges of an element differed by 0.01 e in the median, and by about 0.3 e at most, in perchlorates, where our DFT code's match a calculation with all the electrons."}, "notes": ["A Bader charge is not an oxidation state: in a salt it's usually smaller, and in an alloy it also counts how the atoms share the space.", "Our own script averages the atoms' charges, and gives any maximum of the density on a bond between two like atoms of a non-metal or metalloid to those atoms.", "Electrons between the atoms, as in an electride, count as an atom's unless the density has a maximum there."], "structure": {"origin_choice": 2, "cell": {"a": 4.422, "b": 5.556, "c": 4.537}, "sites": [["Nb", "2a", 0.25, 0.25, 0.1595], ["Pd", "2b", 0.25, 0.75, 0.1693], ["Cu", "4e", 0.25, 0.5019, 0.6582]], "relaxed_in": "r²SCAN", "starting_structure": "a calculated one from the Open Quantum Materials Database"}, "values": {"mean_charges_e": {"Nb": 1.32, "Pd": -0.79, "Cu": -0.26}, "mean_basin_volumes_Å3": {"Nb": 13.4, "Pd": 17.0, "Cu": 12.7}}, "ground_state": {"method": "r²SCAN", "program": "our DFT code", "energy_above_hull_meV_per_atom": 75, "magnetic_order": "none"}, "run_times": {"this_property": ["Our DFT code, r²SCAN single point with Bader charges (8 atoms, 768 k-points): 44 s on 4 vCPUs (Intel Xeon)."]}}